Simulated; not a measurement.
{"formula": "Ca2SnSbN", "space_group": "P4/mmm", "property": "optical response and colour of a metal", "method": {"name": "r²SCAN", "program": "dft", "known_error": "In our tests on 21 metals, its reflectance near 633 nm missed the measured one by 4 percentage points in the median, but by 19 to 28 in copper, TiN and AuAl₂, and in an earlier test by 38 in VN."}, "notes": ["The spectrum is that of independent particles, without local fields or spin–orbit coupling. The free electrons' damping isn't calculated, but taken as 0.1 eV. The transitions between bands are smeared by 0.1 eV, and their lifetimes, which would smooth peaks and dips, are left out.", "A reflectance is a flat surface's at normal incidence, and the colour is that of its mirror reflection in daylight. They and ε are means over polarisations. The film is free-standing and has that mean ε, and the sunlight is AM1.5G. The sphere is far smaller than the wavelength, and a value for a range is a mean over photon energy.", "The lowest plasmon is taken as the first energy at which ε₁ rises through zero with an ε₂ under 2, or under 5 if that zero is sharp. The strongest peak of energy loss can lie far higher. Over 8 eV ε₁ often grazes zero, so the plasmon can be many eV wide, and another zero could have counted. Its energy hasn't been tested against measurement."], "structure": {"cell": {"a": 4.916, "c": 4.636}, "sites": [["Ca", "2e", 0, 0.5, 0.5], ["Sn", "1a", 0, 0, 0], ["Sb", "1c", 0.5, 0.5, 0], ["N", "1b", 0, 0, 0.5]], "relaxed_in": "r²SCAN", "starting_structure": "a calculated one from the Alexandria database"}, "values": {"unscreened_plasma_energy_of_free_electrons_eV": 3.83, "least_unscreened_plasma_energy_over_polarisations_eV": 3.69, "polarisation_of_plasmon_and_onset": "none, as they are those of the mean ε", "lowest_plasmon_eV": 13.69, "interband_onset_eV": null, "reflectance_percent": {"450 nm": 46, "550 nm": 52, "633 nm": 51, "650 nm": 51}, "permittivity_at_633_nm": {"ε1": -0.05, "ε2": 15}, "interband_ε2": {"0.5 eV": 33, "0.75 eV": 32, "1 eV": 31, "1.25 eV": 25, "1.5 eV": 22, "2 eV": 15, "3 eV": 9.2, "5 eV": 8.0}, "plasmonic_quality_−ε1/ε2_at_633_nm": 0.0, "colour_CIELAB": {"L*": 77, "a*": -2, "b*": 5, "C*": 5}, "sunlight_absorbed_by_an_opaque_piece_percent": 45, "daylight_through_a_10_nm_film_percent": 31, "width_of_hyperbolic_range_eV": 0.0, "absorption_of_a_small_sphere_in_water_um2_per_um3": {"400 to 700 nm": 21, "700 to 1350 nm": 6.6}, "mean_interband_ε2_from_800_to_2500_nm": 29}, "ground_state": {"method": "r²SCAN", "program": "dft", "energy_above_hull_meV_per_atom": 123, "magnetic_order": "none"}, "notes_on_the_results": {"notes": ["The free electrons' plasma energy is 3.83 eV (3.7 across c and 4.1 along c). The mean ε₁ first rises through zero at 3.78 eV, but with an ε₂ of 6.9 that is too damped to count as a plasmon. The lowest zero that is sharp, or has little loss, is the plasmon at 13.69 eV.", "Up to 8 eV, the mean ε₂ of the transitions between bands has local peaks of 33 at 0.6 eV and 9.1 at 4.7 eV. It is already over 1 at 0.3 eV, the lowest energy that is looked at, so no onset is given. A clear window, in which it stays under 1 just above the plasmon, is looked for only where the plasmon lies under 5 eV.", "At 633 nm, by axis, ε is −3.6 + 14i across c and 7.0 + 16i along c. Depending on the polarisation, it reflects 54% across c and 45% along c, a contrast of 9 points.", "Between 0.5 and 5 eV, a small sphere of it in water absorbs with its most prominent peak at 3.56 eV, where its cross-section for each volume is 55 μm² per μm³ and ε is −1.8 + 5.1i for the polarisation that absorbs most. By 5 eV that cross-section has risen further, to 66. The sphere's plasmon needs ε₁ near −3.5 and a small ε₂.", "From 2.57 eV to 3.81 eV, ε₁ is negative for one polarisation and positive for another, and that is the widest of several such stretches. But to count as hyperbolic it has to be larger in size than ε₂ in both, and no such range is 0.05 eV wide. Within that stretch it comes nearest at 3.16 eV, where ε is −4.0 + 7.7i across c and 4.1 + 10i along c."]}, "run_times": {"this_property": ["r²SCAN single point with independent-particle optics (5 atoms, 588 k-points, 294-point k-mesh for the optics, 71 bands, k·p interpolation between the k-points): 63 s on 4 vCPUs (Intel Xeon)."]}}